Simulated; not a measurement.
{"formula": "CsLaZnTe3", "space_group": "Cmcm", "property": "orbital make-up of the electronic states", "method": {"name": "r²SCAN+rVV10, with Löwdin's projections of the states", "program": "our DFT code", "known_error": "In our tests on 61 crystals, our DFT code and VASP agreed within 0.05 eV on a centre and 1 point on a share nine times in ten, but another choice of orbitals often changes a share by 10 to 60% of itself, and typically moves a centre by 0.1 eV, or by 0.3 for an early metal's d and 0.7 for a metal's p."}, "notes": ["Our DFT code projects the states on free atoms' orbitals, made orthogonal by Löwdin's method, and our own script averages over energy, so counts and shares are approximate.", "A shell's centre is the mean energy of the middle 80% of its filled states, over all its element's atoms, and its marks are the means around their 10% and 90% points. Its count includes its share of the bonds, so a formally empty shell has one too.", "In our tests against measurement (in arXiv:1505.05245 and arXiv:2007.11150), r²SCAN put the d states of Zn and Cd 1.6 to 3.2 eV too high.", "Energies are from the valence-band top, and states are counted down to −12 eV, or −17 for Cs 5p, La 5d, Zn 3d, Te 5s and Te 5p. A shell may have gaps between its marks, so its centre is a mean and needn't be a level. Weight in a distant band can pull a mark far out, and the centre too.", "The shares of the highest filled and the lowest empty state are means over any states that are degenerate with them. Those within 0.3 eV can differ, since a flatter band nearby can outweigh that state.", "The rest of the states lies in shells that aren't named, such as most elements' outer s, or in no orbital, as between the atoms. At the lowest empty state it is so large that the named shells are a poor description. Most metals' empty p shells aren't projected on, so their neighbours' counts and shares take in part of that weight.", "The empty d shell of Cs isn't projected on, so the other atoms' shares take in part of that weight.", "The d shell of La is wide enough to take in part of the neighbours' states, so its weight in the filled states can be too high.", "The f shell of La is empty in the free atom, so its count is mixed in from other states, and its weight in the filled states depends much on the projection.", "r²SCAN puts the empty f levels of La too low, so their share of the lowest empty states can be too high.", "These states are calculated without spin–orbit coupling, which would split Cs 5p and Te 5p.", "The remaining notes are on the crystal's structure and ground state.", "The gap in r²SCAN+rVV10 is typically 20 to 30% too narrow, by our tests.", "With spin–orbit coupling a gap in r²SCAN+rVV10 is usually too narrow, so it needn't be nearer the real one than the gap without."], "structure": {"cell": {"a": 4.548, "b": 16.606, "c": 12.138}, "sites": [["Cs", "4c", 0, 0.2582, 0.25], ["La", "4a", 0, 0, 0], ["Zn", "4c", 0, 0.5414, 0.25], ["Te", "4c", 0, 0.9426, 0.25], ["Te", "8f", 0, 0.3723, 0.5671]], "relaxed_in": "r²SCAN+rVV10", "starting_structure": "a measured one from the Crystallography Open Database"}, "values": {"filled_shells": {"Cs 5p": {"electrons_per_atom": 6.0, "centre_eV": -8.2, "lower_mark_eV": -8.3, "upper_mark_eV": -8.1}, "La 5d": {"electrons_per_atom": 1.9, "centre_eV": null, "lower_mark_eV": null, "upper_mark_eV": -1.0}, "La 4f": {"electrons_per_atom": 0.2, "centre_eV": -0.82, "lower_mark_eV": -3.2, "upper_mark_eV": -0.2}, "Zn 3d": {"electrons_per_atom": 10.0, "centre_eV": -6.66, "lower_mark_eV": -6.7, "upper_mark_eV": -6.6}, "Te 5s": {"electrons_per_atom": 1.8, "centre_eV": -10.16, "lower_mark_eV": -10.7, "upper_mark_eV": -8.3}, "Te 5p": {"electrons_per_atom": 4.8, "centre_eV": -1.5, "lower_mark_eV": -3.3, "upper_mark_eV": -0.5}}, "shares_within_0.3_eV_of_the_valence_band_top_percent": {"Te 5p": 90, "La 4f": 5, "La 5d": 2, "Zn 3d": 1, "the rest": 3}, "shares_within_0.3_eV_of_the_conduction_band_bottom_percent": {"La 5d": 54, "Te 5p": 12, "La 4f": 4, "Te 5s": 2, "the rest": 28}, "shares_of_the_highest_filled_state_percent": {"Te 5p": 90, "La 4f": 7, "Zn 3d": 1, "the rest": 2}, "shares_of_the_lowest_empty_state_percent": {"La 5d": 39, "Te 5p": 12, "Te 5s": 7, "the rest": 42}}, "ground_state": {"method": "r²SCAN+rVV10", "program": "our DFT code", "energy_above_hull_meV_per_atom": 0, "magnetic_order": "none"}, "notes_on_the_results": {"notes": ["Part of La 5d lies far down, among the s bands, which pull its lower mark down to −9.1 eV, and can pull its centre too, which comes out at −2.45 eV, so neither is given as a value.", "The highest energy at which Cs 5p holds most of the states is −8.06 eV, and the next band begins 1.30 eV above that."]}, "run_times": {"this_property": ["Our DFT code, r²SCAN+rVV10 single point with density of states (12 atoms, 108 k-points, 845-point k-mesh for the density of states): 43 s on 16 vCPUs (AMD EPYC)."]}}